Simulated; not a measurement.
{"formula": "BaLaBiNiO6", "space_group": "P1", "property": "dielectric response", "method": {"name": "r²SCAN+U (U = 2.4 eV on Ni) finite displacements for the vibrations and the Born charges, by forces and Berry phases, and HSE06 perturbation theory for the electronic permittivity, at 0 K, in its magnetic order", "program": "dft", "known_error": "In our tests of this method on magnetic insulators in which HSE06 gave a value, most of them with a U, the electronic permittivity was typically 5% from the measured one (12 crystals, whose mean errors reached 10%), and the static one typically 7% (15, many measured at room temperature, whose mean errors reached 21%)."}, "notes": ["Perturbation theory here doesn't take r²SCAN with spin, so the electronic permittivity is HSE06's, on the same structure.", "r²SCAN can greatly overstate the polar distortion of a salt of Pb or Bi, and the frequencies and the static permittivity may then be well off.", "The indices and the reflectance, at normal incidence, hold well below the gap and above the vibrations, and the polarisability is by Clausius and Mossotti's relation. A single permittivity is a mean over directions, and the single index and the reflectance follow from the mean electronic permittivity. The principal indices are listed lowest first, and the birefringence is their spread.", "Tensors have x along a and y in the plane of a and b, and a Born tensor is that of the atom at its site's listed position, with a row for each direction of the field. An element's sites are numbered in the structure's order.", "The listed frequencies are harmonic, at Γ and transverse, with each degenerate set given once. Stability away from Γ wasn't calculated.", "The static permittivity is for a cell that keeps its shape, so it leaves out any part from a piezoelectric strain.", "The values leave out spin–orbit coupling.", "The remaining notes are on the crystal's structure and ground state.", "In our tests on oxides of divalent Mn or Ni, the gap in r²SCAN with a U was mostly too narrow, by up to 1.8 eV.", "r²SCAN+U can choose the wrong magnetic order, or give one to a crystal that really has none."], "caution": "Some of these results are doubtful; see the notes after them.", "structure": {"cell": {"a": 5.783, "b": 5.785, "c": 5.802, "alpha": 119.53, "beta": 119.63, "gamma": 90.36}, "sites": [["Ba", "1a", 0, 0, 0], ["La", "1a", 0.4877, 0.5181, 0.0034], ["Bi", "1a", 0.7516, 0.2515, 0.5027], ["Ni", "1a", 0.2499, 0.7521, 0.5026], ["O", "1a", 0.0493, 0.4485, 0.4939], ["O", "1a", 0.0517, 0.5197, 0.0062], ["O", "1a", 0.4772, 0.9534, 0.9995], ["O", "1a", 0.4914, 0.0972, 0.5899], ["O", "1a", 0.5337, 0.5333, 0.4648], ["O", "1a", 0.9302, 0.9258, 0.462]], "relaxed_in": "r²SCAN+U (U = 2.4 eV on Ni)", "starting_structure": "a calculated one from the Alexandria database"}, "values": {"static_permittivity": 18.6, "electronic_permittivity": 4.98, "ionic_permittivity": 13.6, "refractive_index": 2.23, "principal_refractive_indices": [2.206, 2.218, 2.267], "birefringence": 0.06, "reflectance_below_the_gap": 0.145, "electronic_polarisability_Å3_per_formula_unit": 18.8, "static_permittivity_tensor": [[18.2, -0.2, 2.4], [-0.2, 18.0, -0.7], [2.4, -0.7, 19.6]], "electronic_permittivity_tensor": [[4.91, -0.01, 0.05], [-0.01, 4.91, 0.07], [0.05, 0.07, 5.1]], "born_charges_e": [{"site": "Ba", "mean": 2.72, "tensor": [[2.64, -0.11, -0.13], [-0.01, 2.62, 0.05], [-0.07, 0.1, 2.9]]}, {"site": "La", "mean": 4.27, "tensor": [[4.14, -0.25, -0.04], [0.21, 4.14, 0.03], [0.13, 0.25, 4.53]]}, {"site": "Bi", "mean": 4.58, "tensor": [[4.58, -0.13, 0.09], [0.16, 4.61, 0.13], [0.21, 0.19, 4.54]]}, {"site": "Ni", "mean": 2.44, "tensor": [[2.43, 0.24, 0.01], [-0.24, 2.42, 0.02], [-0.17, -0.15, 2.47]]}, {"site": "O1", "mean": -2.33, "tensor": [[-2.48, -0.37, -0.11], [-0.52, -2.31, 0.02], [-0.16, -0.01, -2.22]]}, {"site": "O2", "mean": -2.33, "tensor": [[-2.31, 0, -0.09], [0, -1.81, 0.03], [-0.2, -0.1, -2.86]]}, {"site": "O3", "mean": -2.3, "tensor": [[-1.82, -0.02, -0.07], [0.03, -2.28, -0.08], [-0.02, -0.17, -2.81]]}, {"site": "O4", "mean": -2.36, "tensor": [[-2.63, -0.2, 0.45], [-0.24, -2.29, -0.25], [0.42, -0.24, -2.18]]}, {"site": "O5", "mean": -2.38, "tensor": [[-2.29, 0.52, 0.09], [0.31, -2.65, 0.32], [0.07, 0.34, -2.19]]}, {"site": "O6", "mean": -2.31, "tensor": [[-2.27, 0.31, -0.19], [0.31, -2.46, -0.27], [-0.21, -0.21, -2.19]]}], "infrared_active_frequencies_cm-1": [113, 120, 127, 129, 130, 136, 146, 152, 215, 217, 228, 231, 247, 252, 261, 276, 291, 330, 343, 355, 375, 460, 464, 511, 520, 546, 595], "permittivity_that_each_adds": [0.87, 0.18, 1.06, 0.66, 0.43, 0.51, 0.53, 0.27, 0.57, 0.53, 0.26, 0.1, 0.78, 0.2, 1.47, 1.92, 2.11, 0.19, 0.1, 0.05, 0.02, 0.0, 0.01, 0.32, 0.24, 0.2, 0.01], "other_optical_frequencies_cm-1": [], "highest_polar_longitudinal_frequency_cm-1": 612}, "ground_state": {"method": "r²SCAN+U", "program": "dft", "energy_above_hull_meV_per_atom": 33, "magnetic_order": "antiferromagnetic"}, "notes_on_the_results": {"notes": ["Of the 13.6 that the ions add to the mean permittivity, 2.11 comes from the vibration at 291 cm⁻¹ (kinetic energy 83% O and 11% Bi), 1.92 from that at 276 cm⁻¹ (78% O and 12% Bi) and 1.47 from that at 261 cm⁻¹ (85% O). The lowest vibration that adds 0.1 or more is at 113 cm⁻¹ (49% La, 29% O and 19% Ba), and adds 0.87. The polar vibrations' mean frequency, weighted by what each adds and taken over inverse squares, is 185 cm⁻¹.", "The lowest optical vibration's kinetic energy is 49% La, 29% O and 19% Ba, and the highest one's 100% O.", "Where the gap without exact exchange is narrow or closed, as it is here, HSE06's electronic permittivity can be far off.", "For comparison, the crystal was relaxed again and calculated wholly in PBEsol, with a U of 6.2 eV on Ni. Its volume there is 1.0% smaller. Its gap on the k-mesh is then 1.12 eV. That gives a mean electronic permittivity of 6.07 and a static one of 19.4, with the lowest vibration at 114 cm⁻¹. That relaxation, and any run in PBEsol with phonons or Berry phases, count in this record's times, but not in its values.", "The remaining notes are on the crystal's structure and ground state.", "The crystal's relaxation began in space group Cm with 10 atoms in the primitive cell, and didn't keep that symmetry."]}, "run_times": {"this_property": ["r²SCAN+U finite-difference Γ-point phonons with their ground state (20 atoms, 90 k-points, spin-polarised): 28 min on 16 vCPUs (Intel Xeon).", "r²SCAN+U single point with Berry-phase polarisation, 61 runs (20 atoms, 245 k-points, spin-polarised): 61 s to 3.4 min each on 16 vCPUs, summing to 2.1 h.", "HSE06 single point (20 atoms, 36 k-points, spin-polarised): 69 s on 16 vCPUs (Intel Xeon).", "HSE06 DFPT permittivity and Born charges with their ground state (20 atoms, 36 k-points, further k-points of its own for the field's response, spin-polarised): 17 min on 32 vCPUs (Intel Xeon).", "PBEsol+U single point (20 atoms, 36 k-points, spin-polarised): 30 s on 4 vCPUs (AMD EPYC).", "PBEsol+U single point (20 atoms, 150 k-points, spin-polarised): 28 s on 16 vCPUs (AMD EPYC).", "PBEsol+U relaxation (20 atoms, 36 k-points, spin-polarised, 5 steps): 17 s on 16 vCPUs (AMD EPYC).", "PBEsol+U single point with band energies, 2 runs (20 atoms, 150 k-points, spin-polarised): 36 s (bands at 29 k-points) and 64 s (bands at 131 k-points) on 16 vCPUs (AMD EPYC).", "PBEsol+U DFPT Γ-point phonons, permittivity and Born charges with their ground state (20 atoms, 90 k-points, further k-points of its own for the field's response, spin-polarised): 4.6 min on 16 vCPUs (Intel Xeon).", "Together these used 53 vCPU-hours."]}}